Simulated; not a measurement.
{"series": "decomposition of an adsorbed fragment, as the face changes (reaction: SiH₃* → SiH₂* + H*; crystal: 4H-SiC; cover of the other sites: H; other atom's group: nothing)", "what_changes": "the face", "about": "These values are gathered from the members' own records, and the series may have further members that aren't given here. A pair of members is compared in the methods that have both. The methods disagree on it if two put it in opposite orders, each by more than any stated margin, and it's otherwise too close to tell if one is within that margin. Signs are counted likewise. A percentage is null where the mean size is within the margin. Agreement between methods doesn't show that they're right.", "quantities": [{"quantity": "the barrier from the lowest earlier minimum on the surface to the saddle, in eV", "methods_and_checks": ["Plane-wave PAW DFT on slabs in the DFT code, with no zero-point terms. A learned potential proposed the structures, r²SCAN+rVV10 converged them, and any other method is a single point on those. This sort of step missed our check against measurements. Against a barrier that we estimated from the measured lifetime of SiH₃ on Si(001) and an assumed prefactor, with zero-point terms added and the lowest of our mechanisms, r²SCAN+rVV10 was 0.34 eV too low (36% of its size). On the same structures the error was 0.34 eV (37%) in HSE06-D3(BJ), 0.53 eV (56%) in rev-vdW-DF2, 0.40 eV (43%) in RPBE. RPBE has no dispersion term, so can put a state that dispersion binds, as it does a large adsorbed molecule, far too high. The methods' agreement is therefore also counted without it. A value “on a cluster” is a hybrid's on the slab, corrected to the named method on a cluster that is cut from it, and so isn't independent of that hybrid's."], "members": [{"member": "(000-1) with bilayer steps, at two neighbouring atoms of a step's edge (Si–SiH₃ and bare Si)", "r²SCAN+rVV10": 0.51, "CCSD(T) on a cluster": 0.7, "HSE06-D3(BJ)": 0.5, "rev-vdW-DF2": 0.46, "RPBE": 0.52, "ωB97M-V": 0.65}, {"member": "(000-1), at two neighbouring top atoms (C–SiH₃ and bare C)", "r²SCAN+rVV10": 0.7, "CCSD(T) on a cluster": 0.81, "HSE06-D3(BJ)": 0.66, "rev-vdW-DF2": 0.6, "RPBE": 0.64, "ωB97M-V": 0.82}, {"member": "(0001) with bilayer steps, at two neighbouring atoms of a step's edge (C–SiH₃ and bare C)", "r²SCAN+rVV10": 0.71, "CCSD(T) on a cluster": 0.83, "HSE06-D3(BJ)": 0.66, "rev-vdW-DF2": 0.59, "RPBE": 0.64, "ωB97M-V": 0.84}, {"member": "(0001), at two neighbouring top atoms (Si–SiH₃ and bare Si)", "r²SCAN+rVV10": 0.43, "CCSD(T) on a cluster": 0.55, "HSE06-D3(BJ)": 0.41, "rev-vdW-DF2": 0.39, "RPBE": 0.43, "ωB97M-V on a cluster": 0.5}, {"member": "(11-20), at two bonded surface atoms (Si–SiH₃ and bare C)", "r²SCAN+rVV10": 1.19, "CCSD(T) on a cluster": 1.27, "HSE06-D3(BJ)": 1.16, "rev-vdW-DF2": 1.09, "RPBE": 1.13, "ωB97M-V": 1.29}], "agreement": {"margin": 0.03, "all methods but CCSD(T) on a cluster and RPBE and ωB97M-V on a cluster": {"on_each_member's_sign": {"agree": 5, "disagree": 0}, "on_each_pair's_order": {"agree": 9, "disagree": 0, "too_close_to_tell": 1}}, "all methods": {"on_each_member's_sign": {"agree": 5, "disagree": 0}, "on_each_pair's_order": {"agree": 9, "disagree": 0, "too_close_to_tell": 1}}, "HSE06-D3(BJ) against r²SCAN+rVV10": {"on_each_member's_sign": {"agree": 5, "disagree": 0}, "on_each_pair's_order": {"agree": 9, "disagree": 0, "too_close_to_tell": 1}, "mean_difference": -0.03, "mean_absolute_difference_as_percent_of_the_mean_size": 4.2, "mean_absolute_difference_in_changes_between_members_as_percent_of_their_mean_size": 5.8}, "rev-vdW-DF2 against r²SCAN+rVV10": {"on_each_member's_sign": {"agree": 5, "disagree": 0}, "on_each_pair's_order": {"agree": 9, "disagree": 0, "too_close_to_tell": 1}, "mean_difference": -0.082, "mean_absolute_difference_as_percent_of_the_mean_size": 11.6, "mean_absolute_difference_in_changes_between_members_as_percent_of_their_mean_size": 12.2}, "ωB97M-V against r²SCAN+rVV10": {"on_each_member's_sign": {"agree": 4, "disagree": 0}, "on_each_pair's_order": {"agree": 5, "disagree": 0, "too_close_to_tell": 1}, "mean_difference": 0.123, "mean_absolute_difference_as_percent_of_the_mean_size": 15.8, "mean_absolute_difference_in_changes_between_members_as_percent_of_their_mean_size": 6.3}, "CCSD(T) on a cluster against r²SCAN+rVV10": {"on_each_member's_sign": {"agree": 5, "disagree": 0}, "on_each_pair's_order": {"agree": 9, "disagree": 0, "too_close_to_tell": 1}, "mean_difference": 0.124, "mean_absolute_difference_as_percent_of_the_mean_size": 17.5, "mean_absolute_difference_in_changes_between_members_as_percent_of_their_mean_size": 13.4}, "RPBE against r²SCAN+rVV10": {"on_each_member's_sign": {"agree": 5, "disagree": 0}, "on_each_pair's_order": {"agree": 9, "disagree": 0, "too_close_to_tell": 1}, "mean_difference": -0.036, "mean_absolute_difference_as_percent_of_the_mean_size": 5.6, "mean_absolute_difference_in_changes_between_members_as_percent_of_their_mean_size": 12.8}}}, {"quantity": "the largest rise on the whole way from the reactants to the products, any desorption included, in eV", "methods_and_checks": ["Plane-wave PAW DFT on slabs in the DFT code, with no zero-point terms. A learned potential proposed the structures, r²SCAN+rVV10 converged them, and any other method is a single point on those. This sort of step missed our check against measurements. Against a barrier that we estimated from the measured lifetime of SiH₃ on Si(001) and an assumed prefactor, with zero-point terms added and the lowest of our mechanisms, r²SCAN+rVV10 was 0.34 eV too low (36% of its size). On the same structures the error was 0.34 eV (37%) in HSE06-D3(BJ), 0.53 eV (56%) in rev-vdW-DF2, 0.40 eV (43%) in RPBE. RPBE has no dispersion term, so can put a state that dispersion binds, as it does a large adsorbed molecule, far too high. The methods' agreement is therefore also counted without it. A value “on a cluster” is a hybrid's on the slab, corrected to the named method on a cluster that is cut from it, and so isn't independent of that hybrid's."], "members": [{"member": "(000-1) with bilayer steps, at two neighbouring atoms of a step's edge (Si–SiH₃ and bare Si)", "r²SCAN+rVV10": 0.51, "CCSD(T) on a cluster": 0.7, "HSE06-D3(BJ)": 0.5, "rev-vdW-DF2": 0.46, "RPBE": 0.52, "ωB97M-V": 0.65}, {"member": "(000-1), at two neighbouring top atoms (C–SiH₃ and bare C)", "r²SCAN+rVV10": 0.7, "CCSD(T) on a cluster": 0.81, "HSE06-D3(BJ)": 0.66, "rev-vdW-DF2": 0.6, "RPBE": 0.64, "ωB97M-V": 0.82}, {"member": "(0001) with bilayer steps, at two neighbouring atoms of a step's edge (C–SiH₃ and bare C)", "r²SCAN+rVV10": 0.71, "CCSD(T) on a cluster": 0.83, "HSE06-D3(BJ)": 0.66, "rev-vdW-DF2": 0.59, "RPBE": 0.64, "ωB97M-V": 0.84}, {"member": "(0001), at two neighbouring top atoms (Si–SiH₃ and bare Si)", "r²SCAN+rVV10": 0.43, "CCSD(T) on a cluster": 0.55, "HSE06-D3(BJ)": 0.41, "rev-vdW-DF2": 0.39, "RPBE": 0.43, "ωB97M-V on a cluster": 0.5}, {"member": "(11-20), at two bonded surface atoms (Si–SiH₃ and bare C)", "r²SCAN+rVV10": 1.19, "CCSD(T) on a cluster": 1.27, "HSE06-D3(BJ)": 1.16, "rev-vdW-DF2": 1.09, "RPBE": 1.13, "ωB97M-V": 1.29}], "agreement": {"margin": 0.03, "all methods but CCSD(T) on a cluster and RPBE and ωB97M-V on a cluster": {"on_each_member's_sign": {"agree": 5, "disagree": 0}, "on_each_pair's_order": {"agree": 9, "disagree": 0, "too_close_to_tell": 1}}, "all methods": {"on_each_member's_sign": {"agree": 5, "disagree": 0}, "on_each_pair's_order": {"agree": 9, "disagree": 0, "too_close_to_tell": 1}}, "HSE06-D3(BJ) against r²SCAN+rVV10": {"on_each_member's_sign": {"agree": 5, "disagree": 0}, "on_each_pair's_order": {"agree": 9, "disagree": 0, "too_close_to_tell": 1}, "mean_difference": -0.03, "mean_absolute_difference_as_percent_of_the_mean_size": 4.2, "mean_absolute_difference_in_changes_between_members_as_percent_of_their_mean_size": 5.8}, "rev-vdW-DF2 against r²SCAN+rVV10": {"on_each_member's_sign": {"agree": 5, "disagree": 0}, "on_each_pair's_order": {"agree": 9, "disagree": 0, "too_close_to_tell": 1}, "mean_difference": -0.082, "mean_absolute_difference_as_percent_of_the_mean_size": 11.6, "mean_absolute_difference_in_changes_between_members_as_percent_of_their_mean_size": 12.2}, "ωB97M-V against r²SCAN+rVV10": {"on_each_member's_sign": {"agree": 4, "disagree": 0}, "on_each_pair's_order": {"agree": 5, "disagree": 0, "too_close_to_tell": 1}, "mean_difference": 0.123, "mean_absolute_difference_as_percent_of_the_mean_size": 15.8, "mean_absolute_difference_in_changes_between_members_as_percent_of_their_mean_size": 6.3}, "CCSD(T) on a cluster against r²SCAN+rVV10": {"on_each_member's_sign": {"agree": 5, "disagree": 0}, "on_each_pair's_order": {"agree": 9, "disagree": 0, "too_close_to_tell": 1}, "mean_difference": 0.124, "mean_absolute_difference_as_percent_of_the_mean_size": 17.5, "mean_absolute_difference_in_changes_between_members_as_percent_of_their_mean_size": 13.4}, "RPBE against r²SCAN+rVV10": {"on_each_member's_sign": {"agree": 5, "disagree": 0}, "on_each_pair's_order": {"agree": 9, "disagree": 0, "too_close_to_tell": 1}, "mean_difference": -0.036, "mean_absolute_difference_as_percent_of_the_mean_size": 5.6, "mean_absolute_difference_in_changes_between_members_as_percent_of_their_mean_size": 12.8}}}, {"quantity": "the reaction energy, in eV", "methods_and_checks": ["Plane-wave PAW DFT on slabs in the DFT code, with no zero-point terms. A learned potential proposed the structures, r²SCAN+rVV10 converged them, and any other method is a single point on those. This sort of step missed our check against measurements. Against a barrier that we estimated from the measured lifetime of SiH₃ on Si(001) and an assumed prefactor, with zero-point terms added and the lowest of our mechanisms, r²SCAN+rVV10 was 0.34 eV too low (36% of its size). On the same structures the error was 0.34 eV (37%) in HSE06-D3(BJ), 0.53 eV (56%) in rev-vdW-DF2, 0.40 eV (43%) in RPBE. RPBE has no dispersion term, so can put a state that dispersion binds, as it does a large adsorbed molecule, far too high. The methods' agreement is therefore also counted without it. A value “on a cluster” is a hybrid's on the slab, corrected to the named method on a cluster that is cut from it, and so isn't independent of that hybrid's."], "members": [{"member": "(000-1) with bilayer steps, at two neighbouring atoms of a step's edge (Si–SiH₃ and bare Si)", "r²SCAN+rVV10": -0.1, "CCSD(T) on a cluster": -0.12, "HSE06-D3(BJ)": -0.17, "rev-vdW-DF2": -0.06, "RPBE": -0.01, "ωB97M-V": -0.15}, {"member": "(000-1), at two neighbouring top atoms (C–SiH₃ and bare C)", "r²SCAN+rVV10": -0.47, "CCSD(T) on a cluster": -0.53, "HSE06-D3(BJ)": -0.53, "rev-vdW-DF2": -0.48, "RPBE": -0.46, "ωB97M-V": -0.49}, {"member": "(0001) with bilayer steps, at two neighbouring atoms of a step's edge (C–SiH₃ and bare C)", "r²SCAN+rVV10": -0.75, "CCSD(T) on a cluster": -0.78, "HSE06-D3(BJ)": -0.81, "rev-vdW-DF2": -0.78, "RPBE": -0.72, "ωB97M-V": -0.74}, {"member": "(0001), at two neighbouring top atoms (Si–SiH₃ and bare Si)", "r²SCAN+rVV10": -0.1, "CCSD(T) on a cluster": -0.21, "HSE06-D3(BJ)": -0.18, "rev-vdW-DF2": -0.07, "RPBE": -0.03, "ωB97M-V on a cluster": -0.24}, {"member": "(11-20), at two bonded surface atoms (Si–SiH₃ and bare C)", "r²SCAN+rVV10": -0.56, "CCSD(T) on a cluster": -0.66, "HSE06-D3(BJ)": -0.68, "rev-vdW-DF2": -0.56, "RPBE": -0.51, "ωB97M-V": -0.63}], "agreement": {"margin": 0.03, "all methods but CCSD(T) on a cluster and RPBE and ωB97M-V on a cluster": {"on_each_member's_sign": {"agree": 5, "disagree": 0}, "on_each_pair's_order": {"agree": 9, "disagree": 0, "too_close_to_tell": 1}}, "all methods": {"on_each_member's_sign": {"agree": 3, "disagree": 0, "too_close_to_tell": 2}, "on_each_pair's_order": {"agree": 9, "disagree": 0, "too_close_to_tell": 1}}, "HSE06-D3(BJ) against r²SCAN+rVV10": {"on_each_member's_sign": {"agree": 5, "disagree": 0}, "on_each_pair's_order": {"agree": 9, "disagree": 0, "too_close_to_tell": 1}, "mean_difference": -0.078, "mean_absolute_difference_as_percent_of_the_mean_size": 19.7, "mean_absolute_difference_in_changes_between_members_as_percent_of_their_mean_size": 8.0}, "rev-vdW-DF2 against r²SCAN+rVV10": {"on_each_member's_sign": {"agree": 5, "disagree": 0}, "on_each_pair's_order": {"agree": 9, "disagree": 0, "too_close_to_tell": 1}, "mean_difference": 0.006, "mean_absolute_difference_as_percent_of_the_mean_size": 5.6, "mean_absolute_difference_in_changes_between_members_as_percent_of_their_mean_size": 10.2}, "ωB97M-V against r²SCAN+rVV10": {"on_each_member's_sign": {"agree": 4, "disagree": 0}, "on_each_pair's_order": {"agree": 6, "disagree": 0}, "mean_difference": -0.0325, "mean_absolute_difference_as_percent_of_the_mean_size": 8.0, "mean_absolute_difference_in_changes_between_members_as_percent_of_their_mean_size": 13.2}, "CCSD(T) on a cluster against r²SCAN+rVV10": {"on_each_member's_sign": {"agree": 5, "disagree": 0}, "on_each_pair's_order": {"agree": 9, "disagree": 0, "too_close_to_tell": 1}, "mean_difference": -0.064, "mean_absolute_difference_as_percent_of_the_mean_size": 16.2, "mean_absolute_difference_in_changes_between_members_as_percent_of_their_mean_size": 14.2}, "RPBE against r²SCAN+rVV10": {"on_each_member's_sign": {"agree": 3, "disagree": 0, "too_close_to_tell": 2}, "on_each_pair's_order": {"agree": 9, "disagree": 0, "too_close_to_tell": 1}, "mean_difference": 0.05, "mean_absolute_difference_as_percent_of_the_mean_size": 12.6, "mean_absolute_difference_in_changes_between_members_as_percent_of_their_mean_size": 11.4}}}]}